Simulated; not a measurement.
{"formula": "In3AlN4", "space_group": "Cm", "property": "point defect", "of": {"defect": "Si on Al's site"}, "method": {"name": "HSE06 supercell at one k-point, with the atoms held where r²SCAN left them after a search in PBEsol, and corrected for its size", "program": "VASP 6.6.1, with our DFT code for the band gap and the permittivities, and pydefect 0.10.1 for the correction", "known_error": "Twenty donors' levels were 0.13 eV from measured ones on average, but the eight deeper than 0.1 eV were 0.3 off and the worst 1.2."}, "notes": ["Charges from +1 to −1 were calculated, in a supercell of 72 atoms whose images lie 10.3 Å apart. There, at one mean-value k-point, away from Γ, VASP relaxed eight defect structures with PBEsol, and then, with r²SCAN, the best at each charge that the defect held. A relaxation stops, often at its first step in the second functional, once it is predicted to gain under 4 meV more in the first or 8 meV in the second, and that gain is counted. One that runs out of steps may have up to 50 meV left. The size correction (after Kumagai and Oba) uses a static permittivity of 11.2 to 12.2 by axis.", "A DX centre isn't ruled out, since the search has missed that deep state of charge −1 in other such donors. Only the nearest neighbours are listed, so longer bonds may be left out.", "A shallow level's depth isn't the hybrid's own, since the model takes its mass and permittivity from the study in r²SCAN."], "caution": "Some of these results are doubtful; see the notes after them.", "values": {"host_band_gap_eV": 1.41, "stable_charges": [1, 0], "transition_levels": [{"charges": "+1/0", "above_valence_band_eV": 1.4, "below_conduction_band_eV": 0.01, "kind": "shallow donor"}]}, "structure": {"cell": {"a": 12.596, "b": 3.421, "c": 5.952, "beta": 117.86}, "sites": [["In", "2a", 0, 0, 0], ["In", "2a", 0.2424, 0, 0.9055], ["In", "2a", 0.4867, 0, 0.4897], ["Al", "2a", 0.7442, 0, 0.4169], ["N", "2a", 0.1964, 0, 0.2227], ["N", "2a", 0.4326, 0, 0.0973], ["N", "2a", 0.6818, 0, 0.6555], ["N", "2a", 0.9157, 0, 0.5901]], "relaxed_in": "r²SCAN", "starting_structure": "an ordered model of a disordered alloy, made by putting other elements into a structure from the Materials Project or the Crystallography Open Database and relaxing it with the learned potential PET-OMat"}, "ground_state": {"method": "r²SCAN", "program": "our DFT code", "energy_above_hull_meV_per_atom": 69, "magnetic_order": "none"}, "notes_on_the_results": {"notes": ["VASP then ran HSE06 on two of the defect's structures and on the perfect cell, with the atoms held. Those are the states that were stable in r²SCAN or might become so, and the hybrid hasn't tested any other charge. The valence-band top is the perfect cell's highest level, moved by r²SCAN's step from its k-point to the true top, and the gap of 1.4 eV is HSE06's by our DFT code.", "As the Fermi level rises through the gap, the defect's charge goes from +1 to 0. (+1/0) is shallow: no deeper state of its electron was found, and a hydrogen-like model with a calculated band mass of 0.13 free-electron masses binds it by roughly 0.013 eV. No negative state was found to be stable in the gap.", "Counting from the valence-band top, the study from r²SCAN's energies, in the same gap, has (+1/0) shallow, about 0.013 eV from the conduction-band bottom by a hydrogen-like model.", "At a charge of +1, it has 4 N at 1.79 to 1.86 Å, where Al had 4 N at 1.91 to 1.99 Å.", "In HSE06 some of the charge is in a band at a charge of 0, so that state is left out.", "These further numbers aren't settled. A state at a charge of 0 isn't counted, since some of the charge is in a band. If it is counted, then by HSE06's own states, at +1 and 0, (+1/0) lies 0.72 eV inside the conduction band. The energy of so spread an electron depends on the cell. At its one k-point, the perfect crystal's lowest empty level lies 1.07 eV above the conduction-band bottom, and the electron gains up to 0.13 eV by exchange with itself.", "The remaining notes are on the crystal's structure and ground state.", "At its size, the gap in r²SCAN is typically 20 to 40% too narrow, by our tests, and can be under half the real one."]}, "run_times": {"this_property": ["Our DFT code, r²SCAN single point (8 atoms, 80 k-points): 5 s on 4 vCPUs (AMD EPYC).", "Our DFT code, HSE06 single point (8 atoms, 135 k-points): 39 s on 16 vCPUs (AMD EPYC).", "Our DFT code, r²SCAN single point with band energies (8 atoms, 225 k-points, bands at 4 k-points): 9 s on 4 vCPUs (AMD EPYC).", "Our DFT code, r²SCAN DFPT Γ-point phonons, permittivity and Born charges with their ground state (8 atoms, 384 k-points, 384-point k-mesh for the density and further k-points of its own for the field's response): 61 s on 16 vCPUs (AMD EPYC).", "pydefect, finite-size charge corrections, 8 runs: 2 s each on 4 vCPUs (Intel Xeon), summing to 16 s.", "Its runs, timed or not, include those on the perfect crystal, and the semilocal search for the defect's structures."]}}